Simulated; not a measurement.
{"material": "amorphous SiO₂/largely crystalline HfO₂ with an oxide layer of 50% Dy and 50% V", "family": "dipole layers between amorphous silica and largely crystalline hafnia", "design": {"dopant": "Dy", "codopant": "V", "share": 50}, "added_cations_1e14_per_cm2": {"Dy": 3.63, "V": 3.63}, "method": "Learned potentials made this structure. NEP89 quenched the two films, and PET-MAD relaxed them, and then, with every mass set to 25 u, melted the middle of the stack at 5000 K, held it at 3200 K for 4.5 ps, cooled it to 1400 K in 9 ps and then to 100 K, and relaxed it. r²SCAN in our DFT code at 500 eV (PAW, Γ point, dipole correction) then relaxed it for up to 12 steps, towards 0.12 eV/Å. Atoms tagged 0 stayed where the potentials put them, and those tagged 2 moved as one body. The undoped stacks' and crystalline oxides' values were calculated beforehand in our DFT code, with the same PAW files. A threshold shift is the vacuum step of a blank, which is the same stack with a layer of HfO₂, less this stack's. The learned potential is poor for open 4f shells, so it melted Y in place of Dy, and only the DFT relaxation tells the two apart. There Dy is trivalent, with its 4f electrons held in the core, so their levels are left out of the gap.", "check_against_measurements": "This method missed its check: for six elements, differences between mean shifts were 0.32 V off, where 0.25 was allowed and predicting no change gives 0.44. That supports a large change's direction, and not its size. The other quantities are unchecked. Measured with Dy alone, in other stacks: about −0.25 V from a 1 nm cap, of which an unknown share reached the interface (Van Elshocht et al., Journal of Vacuum Science and Technology B 27, 209, 2009). No measured shift was compared for V.", "limits": "There is no silicon channel, gate metal or fixed charge, and the layer was put at the interface by hand. The potentials have no explicit long-range electrostatics. PET-MAD's energies favour large dipoles more than r²SCAN's do, so it probably exaggerates differences between layers. The slab's free faces can set its gap. The melt's height is fixed by an assumed volume for each oxide, which the added thickness mostly repeats.", "note": "This is one small glass. Its step scatters from glass to glass by 0.6 to 1.2 V, depending on the layer, so only the mean of many is a prediction. A state's shares are as our DFT code divides it among the atoms, and another division would give other shares.", "caution": "Some of these results are doubtful; see the notes after them.", "zero_of_the_shifts": "The blank only adds HfO₂ to HfO₂, which should shift nothing, yet its vacuum step lies 0.26 ± 0.05 V from that of the stack with no layer, for an unknown cause. So the zero of these shifts is unsure by about that much, and those from the blank were mostly more negative than the measured ones.", "threshold_shift_of_all_cells_V": {"mean": -0.297, "standard_error": 0.083, "cells": 126, "mean_from_the_stack_with_no_layer": -0.037}, "r2SCAN": {"vacuum_step_hafnia_less_silica_eV": 0.226, "slab_gap_eV": 2.057, "highest_filled_state_shares": {"O": 0.92, "Si": 0.0, "Hf": 0.05, "V": 0.02, "Dy": 0.0}, "lowest_empty_state_shares": {"O": 0.26, "Si": 0.0, "Hf": 0.02, "V": 0.7, "Dy": 0.01}, "threshold_shift_V": -0.68, "largest_force_left_eV_per_angstrom": 0.119, "dopants": {"Dy": {"effective_coordination_number": 5.53, "oxygen_bond_angstrom": 2.278, "share_of_its_oxygens_on_Si": 0.29, "share_of_its_oxygens_on_Hf": 0.62}, "V": {"effective_coordination_number": 4.24, "oxygen_bond_angstrom": 1.759, "share_of_its_oxygens_on_Si": 0.06, "share_of_its_oxygens_on_Hf": 0.83}}, "Si_O_Si_bridges": 45, "oxygens_on_one_Si": 6, "O_O_bonds": 0}, "structure_from_the_learned_potentials": {"cell_angstrom": [10.5, 10.5, 30.0], "elements": "O O Si Si Si O O O Si O O Si O O Si O Si O Si Si O O O O O Si O Si O O O O Si O Si Si O O Si O O O O Si O O O O O O Si O O Si O O O O O O Si O Si O Si Si O O O Si Si O O O O O O O Hf O O Hf O Hf O Hf Hf O Hf O Hf Hf O O Hf O O O Hf O O O O O O Hf O O Hf O O Hf O O Hf O Hf O Hf O Hf Hf Hf O Hf O Hf O O O Hf O O O O O O O O O Hf O O Hf O V Dy O O Dy O O O O O O O V V Dy V O O O O Dy O O", "tags": "111000111001100110111010000111100000001000100111101011110011111010111000221111211121221112211211222122211221112111112111122122111212121122111112111111111111111111111111", "positions_angstrom": [[3.165, 0.096, 10.215], [0.166, 0.755, 10.094], [0.68, 6.399, 11.267], [5.177, 0.056, 7.002], [10.236, 8.836, 7.388], [8.065, 0.122, 8.701], [8.045, 5.266, 18.776], [4.873, 10.379, 13.24], [5.896, 0.933, 12.588], [1.141, 4.42, 7.782], [4.697, 5.555, 5.822], [10.342, 4.269, 13.38], [7.271, 0.85, 13.412], [2.021, 5.082, 5.417], [1.091, 3.98, 6.216], [1.939, 7.03, 12.065], [3.019, 7.632, 13.098], [6.965, 6.523, 6.965], [9.337, 10.294, 9.73], [4.819, 4.968, 9.614], [1.128, 6.223, 9.698], [5.476, 10.496, 8.565], [8.132, 7.01, 9.345], [4.266, 1.364, 6.603], [8.49, 2.088, 6.973], [3.159, 6.142, 5.947], [2.283, 10.496, 5.632], [4.802, 10.404, 10.042], [0.258, 5.043, 11.993], [1.994, 2.378, 10.658], [5.115, 6.5, 10.019], [9.384, 10.019, 6.592], [2.674, 8.983, 6.145], [4.204, 9.258, 6.723], [2.622, 1.268, 6.616], [8.585, 3.684, 6.629], [8.774, 4.814, 7.809], [2.877, 6.382, 7.535], [1.824, 1.016, 9.781], [6.706, 0.15, 6.396], [2.934, 7.616, 5.264], [1.292, 8.655, 6.977], [2.678, 1.273, 12.89], [8.154, 0.487, 7.123], [1.854, 2.555, 6.037], [5.184, 8.947, 10.578], [3.237, 4.698, 9.431], [9.549, 3.782, 16.913], [5.32, 4.13, 10.922], [9.471, 7.399, 7.195], [4.855, 3.925, 12.476], [7.084, 4.106, 6.038], [7.062, 7.361, 11.678], [2.095, 2.639, 12.275], [5.687, 0.907, 10.98], [4.535, 7.344, 12.514], [10.009, 3.853, 5.782], [5.543, 4.683, 8.185], [2.619, 9.182, 13.264], [9.816, 7.285, 11.374], [8.412, 7.78, 10.76], [3.71, 8.411, 16.969], [3.33, 0.054, 13.698], [2.164, 1.002, 8.175], [5.464, 7.524, 11.199], [2.068, 5.464, 8.598], [8.722, 4.192, 13.557], [8.523, 9.421, 10.848], [5.486, 2.492, 12.968], [8.352, 6.4, 7.828], [6.032, 5.204, 6.712], [10.206, 9.215, 8.969], [9.409, 3.225, 23.092], [1.903, 10.086, 22.473], [0.005, 2.372, 19.252], [7.753, 8.082, 18.078], [5.853, 7.094, 15.803], [2.439, 10.292, 18.579], [3.346, 8.486, 22.922], [9.658, 7.512, 19.726], [7.804, 4.16, 21.257], [9.78, 8.182, 17.378], [9.988, 8.569, 24.736], [5.931, 3.498, 21.927], [1.934, 1.491, 24.398], [3.115, 1.449, 22.735], [9.6, 9.869, 20.426], [5.001, 5.539, 21.857], [5.86, 3.341, 17.898], [4.163, 3.268, 22.888], [8.721, 1.306, 22.887], [4.076, 0.627, 19.503], [0.994, 9.089, 20.526], [6.845, 4.642, 23.632], [5.953, 10.189, 21.989], [4.766, 5.048, 17.844], [9.8, 6.919, 22.851], [7.247, 7.632, 24.663], [5.971, 6.506, 23.711], [3.64, 9.314, 20.69], [9.914, 10.06, 22.597], [1.539, 3.441, 22.598], [2.015, 8.537, 24.552], [6.853, 1.973, 22.776], [7.64, 2.474, 18.408], [0.66, 6.812, 24.312], [1.757, 6.701, 22.613], [2.577, 1.704, 20.759], [7.651, 7.165, 19.972], [2.759, 4.812, 20.832], [1.926, 4.916, 24.621], [5.804, 8.44, 17.466], [10.349, 6.032, 17.64], [1.236, 7.993, 18.198], [3.265, 2.043, 16.312], [6.505, 9.853, 16.081], [8.754, 5.129, 22.853], [5.714, 7.16, 19.337], [1.439, 3.32, 20.369], [2.398, 6.032, 16.767], [0.88, 6.2, 19.423], [3.058, 5.062, 22.912], [0.546, 3.274, 24.292], [2.81, 7.034, 19.71], [8.416, 8.429, 23.258], [9.93, 1.309, 24.58], [1.088, 4.361, 16.55], [10.324, 4.734, 20.577], [8.886, 1.291, 20.854], [7.414, 10.222, 23.256], [4.398, 5.635, 19.81], [9.95, 5.1, 24.633], [5.447, 10.004, 18.665], [5.431, 8.277, 22.474], [7.515, 6.753, 22.092], [5.242, 2.866, 15.968], [3.976, 6.652, 23.973], [4.342, 10.41, 23.16], [1.259, 2.243, 16.708], [8.69, 6.63, 16.017], [8.811, 3.283, 19.785], [5.17, 1.304, 21.042], [5.47, 3.814, 19.922], [0.722, 10.159, 24.186], [9.201, 9.713, 16.063], [7.819, 10.164, 15.084], [7.187, 2.943, 14.542], [0.436, 4.91, 14.732], [4.159, 2.123, 18.144], [4.44, 5.337, 15.666], [0.862, 8.299, 15.828], [3.274, 0.39, 15.261], [0.692, 2.88, 13.051], [2.837, 3.818, 15.569], [3.071, 7.016, 14.597], [9.782, 10.034, 18.49], [3.227, 3.819, 12.524], [8.57, 5.211, 17.079], [2.346, 7.646, 16.267], [7.274, 6.737, 14.289], [2.296, 8.872, 19.522], [8.3, 1.466, 15.59], [7.115, 4.541, 16.322], [7.83, 8.806, 14.039], [5.545, 4.904, 13.6], [9.761, 1.367, 17.211], [1.643, 4.431, 18.631], [7.793, 9.061, 20.942]]}, "structure_after_r2SCAN": {"cell_angstrom": [10.5, 10.5, 30.0], "elements": "O O Si Si Si O O O Si O O Si O O Si O Si O Si Si O O O O O Si O Si O O O O Si O Si Si O O Si O O O O Si O O O O O O Si O O Si O O O O O O Si O Si O Si Si O O O Si Si O O O O O O O Hf O O Hf O Hf O Hf Hf O Hf O Hf Hf O O Hf O O O Hf O O O O O O Hf O O Hf O O Hf O O Hf O Hf O Hf O Hf Hf Hf O Hf O Hf O O O Hf O O O O O O O O O Hf O O Hf O V Dy O O Dy O O O O O O O V V Dy V O O O O Dy O O", "tags": "111000111001100110111010000111100000001000100111101011110011111010111000221111211121221112211211222122211221112111112111122122111212121122111112111111111111111111111111", "positions_angstrom": [[3.126, -0.016, 10.177], [0.155, 0.741, 10.096], [0.646, 6.329, 11.208], [5.177, 0.056, 7.002], [10.236, 8.836, 7.388], [8.065, 0.122, 8.701], [8.199, 4.924, 18.554], [4.858, 10.265, 13.101], [5.892, 0.829, 12.493], [1.141, 4.42, 7.782], [4.697, 5.555, 5.822], [10.371, 4.202, 13.252], [7.293, 0.658, 13.231], [2.021, 5.082, 5.417], [1.091, 3.98, 6.216], [1.913, 6.846, 12.046], [3.008, 7.494, 13.032], [6.965, 6.523, 6.965], [9.327, 10.281, 9.735], [4.807, 4.936, 9.601], [1.104, 6.255, 9.638], [5.476, 10.496, 8.565], [8.142, 7.002, 9.334], [4.266, 1.364, 6.603], [8.49, 2.088, 6.973], [3.159, 6.142, 5.947], [2.283, 10.496, 5.632], [4.766, 10.344, 10.012], [0.184, 4.928, 11.811], [2.051, 2.308, 10.632], [5.117, 6.466, 9.962], [9.384, 10.019, 6.592], [2.674, 8.983, 6.145], [4.204, 9.258, 6.723], [2.622, 1.268, 6.616], [8.585, 3.684, 6.629], [8.774, 4.814, 7.809], [2.877, 6.382, 7.535], [1.818, 0.958, 9.772], [6.706, 0.15, 6.396], [2.934, 7.616, 5.264], [1.292, 8.655, 6.977], [2.666, 1.175, 12.895], [8.154, 0.487, 7.123], [1.854, 2.555, 6.037], [5.213, 8.903, 10.527], [3.218, 4.687, 9.434], [9.667, 3.506, 16.556], [5.331, 4.049, 10.854], [9.471, 7.399, 7.195], [4.899, 3.817, 12.411], [7.084, 4.106, 6.038], [7.054, 7.292, 11.626], [2.13, 2.548, 12.249], [5.625, 0.894, 10.9], [4.508, 7.246, 12.417], [10.009, 3.853, 5.782], [5.543, 4.683, 8.185], [2.587, 9.049, 13.089], [9.81, 7.25, 11.369], [8.408, 7.754, 10.76], [3.868, 8.076, 16.873], [3.322, -0.119, 13.59], [2.164, 1.002, 8.175], [5.466, 7.476, 11.151], [2.068, 5.464, 8.598], [8.754, 4.166, 13.485], [8.516, 9.393, 10.836], [5.544, 2.392, 12.902], [8.352, 6.4, 7.828], [6.032, 5.204, 6.712], [10.206, 9.215, 8.969], [9.57, 2.809, 22.833], [2.065, 9.669, 22.214], [0.159, 2.063, 18.953], [7.901, 7.792, 17.877], [6.017, 6.881, 15.632], [2.592, 9.912, 18.37], [3.507, 8.07, 22.663], [9.785, 7.208, 19.503], [7.941, 3.756, 21.012], [9.913, 7.89, 17.161], [10.149, 8.153, 24.478], [6.081, 3.08, 21.67], [2.095, 1.074, 24.139], [3.276, 1.033, 22.476], [9.779, 9.42, 20.19], [5.156, 5.144, 21.604], [6.019, 3.053, 17.649], [4.324, 2.851, 22.629], [8.882, 0.89, 22.628], [4.189, 0.326, 19.259], [1.176, 8.606, 20.313], [7.006, 4.225, 23.374], [6.111, 9.797, 21.724], [4.879, 4.727, 17.615], [9.961, 6.503, 22.592], [7.408, 7.216, 24.404], [6.132, 6.089, 23.453], [3.821, 8.935, 20.454], [10.076, 9.644, 22.338], [1.7, 3.025, 22.34], [2.176, 8.121, 24.293], [7.012, 1.527, 22.448], [7.817, 2.147, 18.123], [0.822, 6.396, 24.053], [1.919, 6.285, 22.354], [2.675, 1.318, 20.505], [7.778, 6.792, 19.744], [2.923, 4.405, 20.566], [2.088, 4.5, 24.362], [5.985, 8.176, 17.286], [10.443, 5.73, 17.452], [1.394, 7.618, 17.975], [3.401, 1.805, 16.12], [6.598, 9.647, 15.888], [8.915, 4.713, 22.594], [5.86, 6.818, 19.104], [1.573, 2.957, 20.136], [2.497, 5.762, 16.584], [0.997, 5.858, 19.258], [3.219, 4.646, 22.654], [0.707, 2.858, 24.034], [2.967, 6.65, 19.492], [8.578, 8.012, 22.999], [10.091, 0.892, 24.321], [1.216, 4.095, 16.321], [10.453, 4.364, 20.397], [9.09, 0.891, 20.591], [7.575, 9.806, 22.997], [4.554, 5.275, 19.581], [10.112, 4.683, 24.374], [5.625, 9.72, 18.516], [5.592, 7.861, 22.216], [7.674, 6.348, 21.828], [5.416, 2.494, 15.761], [4.137, 6.236, 23.714], [4.503, 9.993, 22.901], [1.39, 1.989, 16.463], [8.821, 6.358, 15.81], [8.949, 2.855, 19.571], [5.217, 0.933, 20.86], [5.64, 3.446, 19.666], [0.883, 9.742, 23.927], [9.261, 9.446, 15.904], [7.922, 9.928, 14.893], [7.313, 2.719, 14.42], [0.58, 4.835, 14.543], [4.27, 1.844, 17.944], [4.5, 5.238, 15.499], [0.973, 8.143, 15.673], [3.317, 0.094, 15.17], [0.688, 2.794, 12.936], [2.998, 3.585, 15.379], [3.136, 6.885, 14.513], [10.011, 9.705, 18.273], [3.273, 3.709, 12.478], [8.722, 4.924, 16.858], [2.398, 7.428, 16.264], [7.417, 6.457, 14.102], [2.506, 8.489, 19.328], [8.501, 1.205, 15.306], [7.211, 4.289, 16.149], [7.943, 8.569, 13.856], [5.602, 4.813, 13.487], [9.927, 1.045, 16.969], [1.726, 4.137, 18.398], [7.926, 8.684, 20.693]]}, "notes_on_the_results": {"known_limit": "Where our DFT code holds a lanthanide's 4f shell in the core, it uses pslibrary's PAW files with an added f projector. That projector was set by agreement with VASP, so a repeat in VASP isn't wholly independent. "}, "run_times": ["melt and quench of 2 cells with the learned potential PET-MAD, 64 runs (168 atoms): 2,543 to 5,725 s each on 4 vCPUs (AMD EPYC, Intel Xeon).", "r²SCAN relaxation in our DFT code, 128 runs (168 atoms): 115 to 1,198 s each on 16 vCPUs (AMD EPYC, Intel Xeon).", "HSE06 single point in our DFT code, 4 runs (168 atoms): 693 to 1,513 s each on 16 vCPUs (AMD EPYC, Intel Xeon)."]}